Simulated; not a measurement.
{"formula": "NdSeF", "space_group": "P4/nmm", "property": "electronic permittivity and Born charges", "method": {"name": "HSE06 perturbation theory, with the ions held, on the structure from r²SCAN", "program": "our DFT code", "known_error": "In our tests of HSE06 on 19 crystals without moments, the electronic permittivity was typically 2% from the measured one, and at worst 35% too low, but no tested crystal had 4f in the core."}, "notes": ["The indices and the reflectance, at normal incidence, hold well below the gap and above the vibrations, and the polarisability is by Clausius and Mossotti's relation. A single permittivity is a mean over directions, and the single index and the reflectance follow from the mean electronic permittivity. The principal indices are listed lowest first, and the birefringence is their spread.", "Tensors have x along a and y in the plane of a and b, and a Born tensor is that of the atom at its site's listed position, with a row for each direction of the field.", "The structure's stability wasn't tested in HSE06.", "The remaining notes are on the crystal's structure and ground state.", "Nd is calculated as trivalent, with its 4f electrons held in the core, so their moment and levels are left out. Its PAW file is pslibrary's, regenerated with an added f projector that was set by agreement with VASP.", "The gap in r²SCAN is typically 20 to 30% too narrow, by our tests."], "caution": "Some of these results are doubtful; see the notes after them.", "structure": {"origin_choice": 2, "cell": {"a": 4.042, "c": 7.156}, "sites": [["Nd", "2c", 0.25, 0.25, 0.2168], ["Se", "2c", 0.25, 0.25, 0.6474], ["F", "2a", 0.75, 0.25, 0]], "relaxed_in": "r²SCAN", "starting_structure": "a calculated one from the Materials Project"}, "values": {"electronic_permittivity": 5.84, "refractive_index": 2.42, "principal_refractive_indices": [2.184, 2.524, 2.524], "birefringence": 0.34, "reflectance_below_the_gap": 0.172, "electronic_polarisability_Å3_per_formula_unit": 8.61, "electronic_permittivity_tensor": [[6.37, 0, 0], [0, 6.37, 0], [0, 0, 4.77]], "born_charges_e": [{"site": "Nd", "mean": 4.06, "tensor": [[4.13, 0, 0], [0, 4.13, 0], [0, 0, 3.91]]}, {"site": "Se", "mean": -2.28, "tensor": [[-2.69, 0, 0], [0, -2.69, 0], [0, 0, -1.45]]}, {"site": "F", "mean": -1.78, "tensor": [[-1.44, 0, 0], [0, -1.44, 0], [0, 0, -2.47]]}]}, "ground_state": {"method": "r²SCAN", "program": "our DFT code", "energy_above_hull_meV_per_atom": 0, "magnetic_order_without_4f_moments": "none"}, "notes_on_the_results": {"notes": ["The field's k-mesh was a little too coarse. So HSE06's response is corrected by two thirds of the change that r²SCAN shows from that mesh to a converged one, since HSE06's electronic permittivity changed by about that share in our tests. Uncorrected, the mean electronic permittivity is 5.76.", "Where the gap without exact exchange is narrow or closed, as it is here, HSE06's electronic permittivity can be far off.", "The remaining notes are on the crystal's structure and ground state.", "Only estimates put some other structures of this formula higher, so one may still be lower. They rest partly on a stored DFT result in VASP's r²SCAN+rVV10, shifted by a fit to the scale of our DFT code's r²SCAN, and partly on a structure that a learned potential relaxed, and DFT didn't."]}, "run_times": {"this_property": ["Our DFT code, HSE06 single point (6 atoms, 64 k-points): 21 s on 16 vCPUs (AMD EPYC).", "Our DFT code, HSE06 DFPT permittivity and Born charges with their ground state (6 atoms, 64 k-points): 3.2 min on 16 vCPUs (AMD EPYC).", "Our DFT code, r²SCAN DFPT permittivity and Born charges with their ground state, 2 runs (6 atoms): 48 s (64 k-points) and 2.5 min (192 k-points, 384-point k-mesh for the field's response in a reduced basis, 864-point k-mesh for the sum of the electric susceptibility) on 4 vCPUs (AMD EPYC).", "Together these used 70 vCPU-minutes."]}}